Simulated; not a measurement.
{"formula": "AgGaO(SeO4)", "space_group": "C2/c", "property": "spin–orbit splittings at the band edges", "method": {"name": "r²SCAN with spin–orbit coupling", "program": "dft", "known_error": "In our tests on 11 semiconductors with no atom heavier than tellurium, r²SCAN's split-off energies were typically 5% under the measured ones (in Carrier and Wei, arXiv:cond-mat/0403409), while its gaps are usually too narrow, and its spin splittings have had only one test against measurement (Sakano et al., arXiv:1205.3005)."}, "notes": ["The bands, and so the gap, were made self-consistent with spin–orbit coupling, with no atom moved.", "The crystal has an inversion, which with time reversal keeps every level twofold, so no band's spins are split.", "Coordinates of k are in the reciprocal axes of the conventional cell.", "The remaining notes are on the crystal's structure and ground state.", "r²SCAN puts Cu's and Ag's filled d levels too high, so such a compound's gap is typically 0.8 to 1.5 eV too narrow, and can close."], "structure": {"cell": {"a": 6.947, "b": 9.039, "c": 6.822, "beta": 112.84}, "sites": [["Ag", "4e", 0, 0.3259, 0.25], ["Ga", "4a", 0, 0, 0], ["Se", "4e", 0, 0.6802, 0.25], ["O", "4e", 0, 0.066, 0.25], ["O", "8f", 0.1053, 0.2142, 0.6194], ["O", "8f", 0.1775, 0.4274, 0.9231]], "relaxed_in": "r²SCAN", "starting_structure": "a calculated one from the Alexandria database"}, "values": {"r²SCAN_gap_without_the_coupling_eV": 1.22, "r²SCAN_gap_with_the_coupling_eV": 1.18, "valence_top_at": "zone-boundary point k = (0, 1, 0)", "conduction_bottom_at": "Γ", "valence_spin_splitting_meV": 0, "valence_spin_splitting_coefficient_α_eV_Å": 0, "conduction_spin_splitting_meV": 0, "conduction_spin_splitting_coefficient_α_eV_Å": 0}, "ground_state": {"method": "r²SCAN", "program": "dft", "energy_above_hull_meV_per_atom": 62, "magnetic_order": "none"}, "notes_on_the_results": {"notes": ["Without the coupling, neither edge is a threefold level that lies clear of the other bands, so no split-off energy is given."]}, "run_times": {"this_property": ["r²SCAN+SOC single point with band energies (16 atoms, 45 k-points, with a search for the band edges over many further k-points): 19 s on 16 vCPUs (AMD EPYC)."]}}